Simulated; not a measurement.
{"formula": "Zr2InC", "space_group": "P6_3/mmc", "property": "vacancy", "of": {"defect": "Zr vacancy", "charge": 0}, "method": {"name": "r²SCAN supercell, relaxed in a fixed cell", "program": "dft", "known_error": "In 25 pure metals the vacancy's energy was 0.3 eV from the measured one on average and up to 1.1 eV off; no alloy or metallic compound was checked, and of magnetic compounds only two oxides, whose O vacancies were 0.3 and 0.9 eV too high."}, "notes": ["It is in a supercell of 72 atoms that repeats every 10.1 Å.", "In the compound the chemical potential of Zr is at most its element's, and wherever it is lower, the vacancy costs less by as much."], "structure": {"cell": {"a": 3.363, "c": 15.029}, "sites": [["Zr", "4f", "1/3", "2/3", 0.5824], ["In", "2c", "1/3", "2/3", 0.25], ["C", "2a", 0, 0, 0]], "relaxed_in": "r²SCAN", "starting_structure": "a calculated one from the Materials Project"}, "values": {"formation_energy_with_its_atom_put_in_its_element_eV": 5.41, "the_same_with_no_atom_moved_eV": 5.89, "element_as": "ω-Zr (space group P6/mmm, lower in r²SCAN than its usual form)", "change_of_net_moment_muB": 0.0}, "ground_state": {"method": "r²SCAN", "program": "dft", "energy_above_hull_meV_per_atom": 0, "magnetic_order": "none"}, "notes_on_the_results": {"notes": ["Relaxing moves the nearest atoms: 3 C by 0.14 Å outwards.", "A learned potential (PET-OMat) gave DFT its first guess, and found no other low minimum by pushing the atoms around this vacancy."]}, "run_times": {"this_property": ["The learned potential PET-OMat, relaxations of a supercell with a vacancy (71 atoms, 1 defect position): 40 s on 16 vCPUs (AMD EPYC).", "r²SCAN relaxation in a fixed cell, 2 runs (18 k-points, 4 steps): 38 s (72 atoms) and 43 s (71 atoms) on 16 vCPUs (AMD EPYC).", "r²SCAN single point, 4 runs (71 atoms): from 20 s (18 k-points) to 1.9 min (144 k-points) on 16 vCPUs (AMD EPYC), summing to 4.7 min.", "r²SCAN single point, 2 runs (8 atoms): 7 s (162 k-points) and 13 s (1,296 k-points) on 4 vCPUs (AMD EPYC).", "Together these used 1.8 vCPU-hours.", "Its runs, timed or not, include those on the perfect crystal, but not any shared ones behind its element's energy."]}}